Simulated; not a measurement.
{"formula": "KLi2Pu2O7", "space_group": "C2/m", "property": "band gap", "method": {"name": "HSE06, without phonons or spin–orbit coupling", "program": "dft", "known_error": "We have no test on such magnets, and in our tests on four magnetic dioxides of actinides HSE06 missed the measured gap by 0.3 eV on average."}, "notes": ["HSE06 with spin–orbit coupling isn't set up here for magnets.", "Spin–orbit coupling, which is left out, splits a partly filled f shell, and may change this gap markedly.", "Coordinates of k are in the reciprocal axes of the conventional cell.", "The remaining notes are on the crystal's structure and ground state.", "A partly filled 5f shell has several states in r²SCAN, and a calculation can end in one that is up to 0.1 eV per atom above the lowest, with another gap and another ranking of the magnetic orders. An order of the 5f electrons can distort a crystal far more here than it really does: in our tests it strained a cubic one by 3.5%.", "r²SCAN puts the filled 5f levels of plutonium too high and the empty ones too low, so the real gap may be much wider than r²SCAN's, as it was by 1.5 to 2 eV in our tests of three dioxides.", "r²SCAN can choose the wrong magnetic order, or give one to a crystal that really has none."], "caution": "The crystal's structure or ground state is in some doubt; see the notes after the results.", "structure": {"cell": {"a": 18.239, "b": 4.285, "c": 8.456, "beta": 102.3}, "sites": [["K", "2a", 0, 0, 0], ["K", "2c", 0, 0, 0.5], ["Li", "4i", 0.2377, 0, 0.3843], ["Li", "4i", 0.2449, 0, 0.8441], ["Pu", "4i", 0.3794, 0, 0.1917], ["Pu", "4i", 0.3843, 0, 0.6927], ["O", "4i", 0.1165, 0, 0.3113], ["O", "4i", 0.1246, 0, 0.8104], ["O", "4i", 0.2719, 0, 0.1565], ["O", "4i", 0.2727, 0, 0.6231], ["O", "4i", 0.3734, 0, 0.9179], ["O", "4i", 0.3951, 0, 0.4662], ["O", "4i", 0.4929, 0, 0.2237]], "relaxed_in": "r²SCAN", "starting_structure": "a calculated one from the Alexandria database"}, "values": {"band_gap_eV": 1.92, "gap_type": "indirect", "valence_top_at": "Γ", "conduction_bottom_at": "zone-boundary point k = (0.5, 0.5, −0.5)", "least_direct_gap_eV": 2.27, "least_direct_gap_at": "zone-boundary point k = (0.5, 0.5, −0.5)", "band_gap_with_spin_orbit_eV": null}, "ground_state": {"method": "r²SCAN", "program": "dft", "energy_above_hull_meV_per_atom": 91, "band_gap_eV": 0.33, "magnetic_order": "antiferromagnetic"}, "notes_on_the_results": {"notes": ["The remaining notes are on the crystal's structure and ground state.", "The crystal's relaxation began in space group I4/mmm with 12 atoms in the primitive cell, and didn't keep that symmetry.", "The ground state's moments on plutonium are the spins alone, without the orbital moments that spin–orbit coupling brings. The real moments on plutonium, and their order, may be quite different, or they may vanish."]}, "run_times": {"this_property": ["HSE06 single point with band energies, 2 runs (24 atoms, 25 k-points, bands at 9 k-points, spin-polarised): 23 to 28 min each on 16 vCPUs (Intel Xeon).", "PBEsol+U single point, 2 runs (24 atoms, 10 k-points, spin-polarised): 14 to 21 s each on 4 vCPUs (AMD EPYC).", "PBEsol+U search for the lowest filling of the orbitals (24 atoms, 10 k-points, spin-polarised, light settings): 62 s on 4 vCPUs (AMD EPYC).", "Together these used 14 vCPU-hours."]}}